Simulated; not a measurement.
{"molecule": "Te(OiPr)2", "what": "The cross section and rate for the ionisation of diisopropoxotellurium by electrons, with its polarisability, in the gas", "formula": "C6H14O2Te", "ligands": {"OiPr": "isopropoxo"}, "about": "Each species is calculated as one molecule in vacuum, in its lowest form found. Molecules are chosen to fill series, and some have never been made.", "series": ["The ions of M(OiPr)2, in the gas", "The ions of Te(OiPr)X, in the gas", "The ions of TeX2, in the gas", "The ions of TeH₂₋ₙ(OiPr)ₙ, in the gas", "The ions of TeCl₂₋ₙ(OiPr)ₙ, in the gas", "The ions of Te(NH2)₂₋ₙ(OiPr)ₙ, in the gas", "The ions of Te(OH)₂₋ₙ(OiPr)ₙ, in the gas"], "method": {"structure": "The lowest form found of the neutral, a singlet, from starts that the learned potential OrbMol-v2 proposed. It was relaxed in ωB97X-D3(BJ), in PySCF.", "cross_section": "The binary-encounter-Bethe (BEB) model of Kim and Rudd (Phys. Rev. A 50, 3954), a formula with no fitted constant, on the binding and kinetic energies of Hartree–Fock orbitals from PySCF 2.15.1. Those are in def2-TZVP. The level with the largest share (93%) of the orbital that ωB97X-D3(BJ)'s ion lacks is moved to ωB97M-V's vertical ionisation energy, as is any that lies above that, and the others keep Hartree–Fock's energies, which are often too deep. The rates depend strongly on those levels, so they're rougher than the peak. It's the total over all the ions that a collision gives, but leaves out excitation followed by autoionisation. Orbitals of like energies are listed together. Atoms beyond Ne have that basis uncontracted, and SBKJC core potentials, after Huo and Kim (Chem. Phys. Lett. 319, 576). Ionisation from those cores is left out.", "on_G₀W₀'s_levels": "The same sum, on ωB97X-D3(BJ)'s orbitals in that basis, with their binding energies from PySCF's G₀W₀ (density-fitted, by analytic continuation), and with no level moved. Each estimates a band of the photoelectron spectrum, without spin–orbit coupling, though beyond about 20 eV a real band often breaks up into satellites. Levels that DFT puts deeper than 40 eV only keep DFT's energies, and are marked so. A level's make-up is Löwdin's, in the free atoms' orbitals.", "dipole_and_polarisability": "ωB97M-V without its VV10 term, in PySCF, with all electrons in x2c-TZVPPall and diffuse functions. The polarisability is the electronic part alone, from the dipole in small static fields."}, "checks_against_measurements": ["On 13 measured peak cross sections of main-group molecules (etchants, CO2 and halides of Si, Ga, Ge and Sn), BEB on Hartree–Fock's levels is off by a mean of 1.54 Å² (20.6%), and it misses the limits that were set beforehand (20% in values, 50% in their differences, and 85% of those with the right sign). Its mean signed error is -9.8%, and its largest is 3.71 Å². Its differences between related molecules are 38% off, and 10 of the 11 that are clearly not zero have the right sign. On those 13, BEB on G₀W₀'s levels is off by 22.7%, and misses the limits too. On 7 more (alcohols, oxides of nitrogen and C2H2), which are too few to judge, the two are off by 12.5% and 20.6%, or 16.1% and 19.5% with a rough value for SiMe4.", "The rates, and the cross sections away from the peak, aren't checked.", "On 240 measured photoelectron bands up to 20 eV, of 50 small closed-shell molecules with no metal (matched in order), G₀W₀ is off by a mean of 0.24 eV (1.6%) and at most 1.0 eV, which passes the limit of 3% that was set beforehand. On 58 measured first bands of closed shells, many with heavy atoms, G₀W₀ is off by a mean of 0.15 eV (1.3%) and at most 0.5 eV, which passes the limit of 3% that was set beforehand. Radicals' aren't checked.", "On 16 measured polarisabilities (of hydrides, halides, three metallocenes and OsO4), ωB97M-V is off by a mean of 0.31 Å³ (3.6%), which passes the limit of 6% that was set beforehand, as do its trends. It had no case like this one, so this counts as unchecked."], "vertical_ionisation_energy_eV": {"ωB97M-V": 8.02, "PBE0-D3(BJ)": 7.88, "r²SCAN-D4": 7.77, "B2GP-PLYP-D3(BJ)": 7.89, "CCSD(T)": 7.99}, "Hartree–Fock_orbitals_[binding_eV,kinetic_eV,electrons]": [[8.2, 18.0, 2, "moved to the ionisation energy"], [11.5, 46.6, 2], [11.7, 54.2, 2], [12.5, 41.1, 4], [13.4, 32.1, 2], [13.8, 34.6, 4], [14.3, 34.7, 2], [14.6, 28.4, 4], [14.6, 38.7, 4], [16.1, 32.3, 2], [16.3, 34.9, 4], [16.9, 33.4, 4], [18.2, 34.2, 2], [20.8, 33.0, 2], [21.5, 39.3, 2], [22.6, 31.8, 2], [25.4, 35.1, 4], [28.3, 39.3, 4], [36.4, 67.0, 4], [305.8, 435.9, 12], [559.4, 794.5, 4]], "BEB_cross_section_Å²": {"10 eV": 0.63, "12 eV": 1.26, "15 eV": 3.04, "20 eV": 7.84, "30 eV": 15.2, "50 eV": 21.5, "70 eV": 23.0, "100 eV": 22.5, "200 eV": 17.9, "500 eV": 10.6, "1000 eV": 6.42}, "its_peak": {"eV": 76, "Å²": 23.0}, "BEB_rate_coefficient_for_Maxwellian_electrons_m³_per_s": {"kT = 2 eV": {"value": 7.7e-16, "with_the_methods'_highest_and_lowest_ionisation_energies": [7.7e-16, 8.9e-16]}, "kT = 3 eV": {"value": 5.1e-15, "with_the_methods'_highest_and_lowest_ionisation_energies": [5.1e-15, 5.5e-15]}, "kT = 5 eV": {"value": 3e-14, "with_the_methods'_highest_and_lowest_ionisation_energies": [3e-14, 3.1e-14]}, "kT = 10 eV": {"value": 1.5e-13, "with_the_methods'_highest_and_lowest_ionisation_energies": [1.5e-13, 1.6e-13]}}, "on_G₀W₀'s_levels": {"G₀W₀_levels_[binding_eV,kinetic_eV,electrons,make-up]": [[8.0, 20.5, 2, "88% Te 5p"], [10.2, 58.9, 2, "67% O 2p, 25% C 2p"], [10.3, 52.6, 2, "61% O 2p"], [11.4, 43.8, 4, "37% C 2p, 34% O 2p"], [12.8, 33.9, 6, "47% C 2p, 32% H 1s"], [13.3, 38.0, 6, "43% C 2p, 26% O 2p"], [13.8, 28.3, 4, "58% C 2p, 36% H 1s"], [14.9, 33.8, 6, "52% C 2p"], [15.6, 31.0, 4, "58% C 2p, 20% H 1s"], [16.6, 34.6, 2, "43% C 2p, 31% O 2p"], [18.8, 35.4, 2, "31% C 2p, 25% H 1s"], [19.2, 40.7, 2, "27% H 1s, 27% C 2s"], [20.2, 30.7, 2, "42% Te 5s, 26% O 2p"], [22.5, 35.9, 4, "48% C 2s, 32% H 1s"], [24.6, 40.2, 4, "52% C 2s, 20% H 1s"], [30.5, 66.3, 4, "64% O 2s"], [279.8, 435.5, 12, "99% C 1s", "DFT's"], [523.0, 793.9, 4, "100% O 1s", "DFT's"]], "BEB_cross_section_Å²": {"8 eV": 0.0142, "10 eV": 0.621, "12 eV": 1.58, "15 eV": 4.18, "20 eV": 9.97, "30 eV": 18.3, "50 eV": 25.0, "70 eV": 26.3, "100 eV": 25.5, "200 eV": 20.2, "500 eV": 11.8, "1000 eV": 7.13}, "its_peak": {"eV": 72, "Å²": 26.3}, "BEB_rate_coefficient_for_Maxwellian_electrons_m³_per_s": {"kT = 2 eV": 9.4e-16, "kT = 3 eV": 6.4e-15, "kT = 5 eV": 3.8e-14, "kT = 10 eV": 1.9e-13}, "agreement": "Its first level, at 7.95 eV, is 1% below ωB97M-V's vertical ionisation energy without its spin–orbit shift. Its peak is 14% above that on Hartree–Fock's levels, and its rate at kT = 3 eV is 26% above theirs."}, "in_ωB97M-V": {"dipole_moment_D": 0.03, "mean_polarisability_Å³": 18.6}, "atoms_in_ωB97X-D3(BJ)_Å": "Te 0.000 0.000 0.000; C -1.293 0.318 -3.277; C -0.309 1.268 -2.607; C -0.357 2.673 -3.189; O -0.605 1.392 -1.202; H -2.320 0.699 -3.169; H -1.065 0.221 -4.351; H -1.247 -0.682 -2.818; H 0.715 0.862 -2.715; H -1.365 3.100 -3.068; H 0.362 3.330 -2.677; H -0.113 2.655 -4.263; C -3.276 -2.507 0.632; C -2.632 -1.132 0.522; C -3.532 -0.111 -0.162; O -1.412 -1.305 -0.225; H -4.209 -2.450 1.215; H -2.596 -3.216 1.127; H -3.515 -2.896 -0.370; H -2.376 -0.766 1.534; H -4.467 0.021 0.406; H -3.029 0.865 -0.240; H -3.785 -0.451 -1.179", "run_times": ["ωB97X-D3(BJ) relaxations of a neutral species, with its vibrations, and its single points in four functionals and with spin–orbit coupling, and its ions at that structure, its Hartree–Fock orbitals and its dipole in small fields, in PySCF (23 atoms): 1,292 s on 8 vCPUs (Intel Xeon).", "ωB97X-D3(BJ) single points of a neutral and its cation, with the neutral's Hartree–Fock orbitals and G0W0 levels, in PySCF (23 atoms): 205 s on 8 vCPUs (Intel Xeon)."]}